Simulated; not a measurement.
{"formula": "CdPaPuO6", "space_group": "P4_2nm", "property": "band gap", "method": {"name": "HSE06, without phonons or spin–orbit coupling", "program": "dft", "known_error": "We have no test on such magnets, and in our tests on four magnetic dioxides of actinides HSE06 missed the measured gap by 0.3 eV on average."}, "notes": ["Whether the gap is direct is judged in the zone of the magnetic cell, which is twice as large as the crystal's primitive cell and folds its bands.", "Spin–orbit coupling, which is left out, splits a partly filled f shell, and may change this gap markedly.", "The remaining notes are on the crystal's structure and ground state.", "Few compounds of Pa have been made, so a missing competing phase is likelier than usual.", "A partly filled 5f shell has several states in r²SCAN, and a calculation can end in one that is up to 0.1 eV per atom above the lowest, with another gap and another ranking of the magnetic orders.", "r²SCAN puts the filled 5f levels of plutonium too high and the empty ones too low, so the real gap may be much wider than r²SCAN's, as it was by 1.5 to 2 eV in our tests of three dioxides.", "r²SCAN can choose the wrong magnetic order, or give one to a crystal that really has none."], "caution": "The crystal's structure or ground state is in some doubt; see the notes after the results.", "structure": {"cell": {"a": 5.067, "c": 10.416}, "sites": [["Cd", "2a", 0, 0, 0], ["Pa", "2a", 0, 0, 0.3322], ["Pu", "2a", 0, 0, 0.6676], ["O", "4c", 0.1802, 0.1802, 0.5024], ["O", "4c", 0.1986, 0.1986, 0.8231], ["O", "4c", 0.2034, 0.2034, 0.1752]], "relaxed_in": "r²SCAN", "starting_structure": "a calculated one from the Alexandria database"}, "values": {"band_gap_eV": 2.99, "gap_type": "indirect, but nearly direct", "least_direct_gap_eV": 3.01, "band_gap_with_spin_orbit_eV": null}, "ground_state": {"method": "r²SCAN", "program": "dft", "energy_above_hull_meV_per_atom": 66, "band_gap_eV": 1.32, "band_gap_with_spin_orbit_eV": 1.3, "magnetic_order": "antiferromagnetic", "kind_of_order_is_decided_in_this_method": false}, "notes_on_the_results": {"notes": ["HSE06 with spin–orbit coupling isn't set up here for magnets. The change that the coupling makes in r²SCAN would leave a gap of 2.97 eV, but what it does to this partly filled shell there needn't hold in HSE06.", "The remaining notes are on the crystal's structure and ground state.", "The ground state's moments on plutonium are the spins alone, without the orbital moments that spin–orbit coupling brings. The real moments on plutonium, and their order, may be quite different, or they may vanish.", "Its orders lie further apart than couplings of spins could put them, mostly by their fillings of the 5f orbitals, so the order is in doubt."]}, "run_times": {"this_property": ["HSE06 single point with band energies, with its SCF unconverged, 2 runs (36 atoms, 12 k-points, bands at 4 k-points, spin-polarised): 2.8 to 5.1 min each on 16 vCPUs (AMD EPYC).", "PBEsol+U single point, 2 runs (36 atoms, 4 k-points, spin-polarised): 33 to 42 s each on 4 vCPUs (AMD EPYC).", "PBEsol+U search for the lowest filling of the orbitals (36 atoms, 4 k-points, spin-polarised, light settings): 3.8 min on 4 vCPUs (AMD EPYC).", "HSE06 single point with band energies (36 atoms, 12 k-points, bands at 4 k-points, spin-polarised): 15 min on 16 vCPUs (AMD EPYC).", "Together these used 6.4 vCPU-hours."]}}